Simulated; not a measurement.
{"stack_from_the_bottom_up": "N-terminated TiN(111) | W(110)", "subject": "The electrical resistance and the adhesion of a clean, sharp join of two conductors, as at the floor of a via in a chip's wiring.", "series": ["Sharp joins of TiN and W (what changes is their faces or their orientation, and with those the strains of the match)", "Sharp joins with N-terminated TiN(111) (what changes is the other conductor, and with it the match of the lattices)", "Sharp joins with W(110) (what changes is the other conductor, and with it the match of the lattices)"], "method": {"structure": "Plane-wave PAW r²SCAN in our DFT code, at 0 K, with a smooth cutoff centred on 510 eV and no spin–orbit coupling. The slab has 130 atoms and 70 Å², with vacuum beyond it and a dipole correction. Its crystals share one plane lattice, at which each bulk was relaxed along the normal. Each lead's outer planes keep that bulk's spacing, and the upper ones move as one block. The rest was relaxed with 12 k-points in the plane and 0.2 eV of Gaussian smearing, without spin.", "search": "The learned potentials PET-MAD-XS and PET-MAD proposed forms, in 450 relaxations and short anneals. Those varied each crystal's translation and twin, and the number of each lead's atoms at its face (by whole formula units), which come from or go to its bulk. 2 of 2 independent searches ended within 0.01 J/m² of PET-MAD's lowest. r²SCAN relaxed 3 forms, and the lowest that kept both leads' crystals whole is given. The faces, their terminations and orientation, and the repeat were chosen, and not searched. The interfaces were kept sharp, so mixing and reaction weren't tried.", "resistance": "Landauer transmission at zero bias between two semi-infinite perfect crystals, from plane-wave PAW DFT in our DFT code, in r²SCAN, PBEsol, LAK (the meta-GGA of Lebeda, Aschebrock and Kümmel) and PBEsol+SOC (with spin–orbit coupling), all on one structure. The junction's potential comes from a slab of 252 atoms, with about 15 Å or more of each crystal, k-points that span 38 Å or more, a Gaussian smearing of 0.1 eV and no search for lower electronic states. Each crystal's potential comes from a bulk run of its own. The plane waves fade out smoothly around 510 eV in r²SCAN, 480 eV in PBEsol, 570 eV in LAK and 480 eV in PBEsol+SOC. The conductance per area, G, is averaged over the electrons' energies at 300 K, with the atoms at rest, and is summed over 74 inequivalent k-points in r²SCAN, on a fixed mesh of 18×8. With G₁ and G₂ the perfect crystals' ballistic conductances, the specific resistance is 1/G − (1/G₁ + 1/G₂)/2, a formula that takes the arriving electrons' directions to be randomised. 1 fΩ m² is 10⁻¹⁵ Ω m².", "adhesion": "The work of adhesion parts two materials. A bare lead is left with a perfect, pure face, for which any atoms come from or go to its bulk. Each half keeps the stack's plane lattice, and was shaken and relaxed by r²SCAN, with no search for reconstructions. The energies are single points with 26 k-points and 0.15 eV of smearing, extrapolated to none, each with a search for lower electronic states, which tries other magnetic orders in r²SCAN only. PBEsol and RPBE use r²SCAN's structures, scaled evenly to their own mean volume of the two leads."}, "checks_and_errors": {"resistance": "This method missed its lab check. On sharp joins of 27 pairs of elemental metals, the main method differed from the resistances measured in cold, mostly sputtered multilayers by a factor of 1.8 on average, with 16 too high, and several off by over threefold. A magnet counted by a quarter of the sum of its two spins' resistances. Without the 4 pairs that mix most in those samples the mean factor was 1.6. Where two pairs' measurements differ by over 75%, it ordered them rightly 83% of the time. Through a layer of h-BN it was many orders of magnitude under the one measurement, whose transferred sheet may not have been in clean contact. We found no usable measurement for a conducting liner, a residue or a compound's join. As a second code, SIESTA with TBtrans repeated 88 of our smaller junctions in PBEsol, on the same structures and by the same formula. Of those, 53 had a liner or residue, and 81 were drawn at random. It gave no result on 2 more. It hadn't finished 2 more. Our DFT code's whole resistance differed from SIESTA's by a median 1.9%, and by at most 17%.", "adhesion": "Works of adhesion missed our lab check, on 12 similar pairs, nearly all with Cu. Clean cells at 0 K differed from the measurements, most of which were made hot, by 99% of their size on average (10 too high).", "our_tests_of_these_stacks": "In 12 stacks, longer leads with refined k-points moved the resistance by under 4%, but by 9% through graphene. In eight, denser k-points moved the work by under 1%. Relaxing 4 Å more of each lead moved the work by up to 3%, and the resistance by up to 4% in six joins and by 5, 9 and 21% through three crystalline films. In 12 joins drawn at random, a search of twice the effort from another seed found a form over 0.01 J/m² lower once, by 0.02 J/m². Another orientation can change both values far more. ", "limits": "A real join is often rough, mixed or contaminated. A small repeat has no widely spaced misfit dislocations, and fixes the crystals' orientation and strain."}, "layers_in_r²SCAN": {"lower TiN": {"crystal": "rock salt", "surface_cells": 9, "principal_strains_in_the_plane_percent": [0.9, -0.1], "strain_along_the_normal_percent": -0.3}, "upper W": {"crystal": "bcc", "surface_cells": 10, "principal_strains_in_the_plane_percent": [0.1, -0.9], "strain_along_the_normal_percent": 0.4, "least_angle_between_its_closest_rows_of_metal_atoms_and_those_of_the_crystal_below_deg": 0}, "atoms_added_to_the_lower_and_the_upper_lead's_perfect_face": [0, -1]}, "resistance": {"by_method": {"r²SCAN": {"specific_resistance_fOhm_m2": 1.49, "conductance_per_fOhm_m2": 0.4032, "perfect_crystal's_ballistic_conductance_per_fOhm_m2": {"lower TiN": 1.32, "upper W": 0.816}, "percent_of_channels_reflected": {"lower TiN": 69.5, "upper W": 50.6}, "percent_that_must_reflect_for_want_of_a_channel_at_the_same_wavevector_of_this_cell": {"lower TiN": 38.0, "upper W": 0.0}, "change_in_the_resistance_on_every_other_k_point_percent": 1.2}, "PBEsol": {"specific_resistance_fOhm_m2": 1.42, "conductance_per_fOhm_m2": 0.4243, "perfect_crystal's_ballistic_conductance_per_fOhm_m2": {"lower TiN": 1.32, "upper W": 0.896}, "percent_of_channels_reflected": {"lower TiN": 67.9, "upper W": 52.7}, "percent_that_must_reflect_for_want_of_a_channel_at_the_same_wavevector_of_this_cell": {"lower TiN": 32.0, "upper W": 0.0}, "change_in_the_resistance_on_every_other_k_point_percent": 0.6}, "LAK": {"specific_resistance_fOhm_m2": 1.54, "conductance_per_fOhm_m2": 0.3817, "perfect_crystal's_ballistic_conductance_per_fOhm_m2": {"lower TiN": 1.32, "upper W": 0.714}, "percent_of_channels_reflected": {"lower TiN": 71.2, "upper W": 46.5}, "percent_that_must_reflect_for_want_of_a_channel_at_the_same_wavevector_of_this_cell": {"lower TiN": 46.0, "upper W": 0.0}, "change_in_the_resistance_on_every_other_k_point_percent": 0.4}, "PBEsol+SOC": {"specific_resistance_fOhm_m2": 1.59, "conductance_per_fOhm_m2": 0.3795, "perfect_crystal's_ballistic_conductance_per_fOhm_m2": {"lower TiN": 1.32, "upper W": 0.751}, "percent_of_channels_reflected": {"lower TiN": 71.3, "upper W": 49.5}, "percent_that_must_reflect_for_want_of_a_channel_at_the_same_wavevector_of_this_cell": {"lower TiN": 43.0, "upper W": 0.0}, "change_in_the_resistance_on_every_other_k_point_percent": -0.8}}, "range_across_methods_as_percent_of_their_mean": 11.2, "what_it_adds_to_a_via_of_10_by_10_nm_in_r²SCAN_ohm": 14.9, "specific_resistance_if_the_join_scattered_every_electron_at_random_from_r²SCAN's_leads_fOhm_m2": 0.99}, "adhesion": {"lower TiN | upper W": {"work_of_adhesion_J_m2": {"r²SCAN": 4.47, "PBEsol": 5.46, "RPBE": 3.74}, "work_functions_of_the_parted_faces_in_r²SCAN_eV": {"lower half": 6.81, "upper half": 4.86}}}, "with_copper_for_comparison": {"N-terminated TiN(111) | Cu(111)": {"specific_resistance_fOhm_m2": {"r²SCAN": 1.73, "PBEsol": 1.53, "LAK": 1.83}, "work_of_adhesion_J_m2": {"r²SCAN": 1.87, "PBEsol": 2.2, "RPBE": 0.97}}, "Cu(111) | W(110)": {"specific_resistance_fOhm_m2": {"r²SCAN": 3.02, "PBEsol": 2.52, "LAK": 4.1, "PBEsol+SOC": 2.96}, "work_of_adhesion_J_m2": {"r²SCAN": 3.84, "PBEsol": 4.06, "RPBE": 3.1}}}, "bonds_and_charges_in_r²SCAN": {"lower TiN | upper W": {"spacing_of_the_two_first_layers_A": 1.26, "their_ranges_of_heights_A": [0.08, 0.08], "pairs_of_the_two_materials": {"N-W": {"shortest_A": 2.08, "within_2.59_A": {"per_nm2": 38.3, "mean_A": 2.14}}, "Ti-W": {"shortest_A": 2.95, "within_3.48_A": {"per_nm2": 38.3, "mean_A": 3.06}}}, "atoms_at_the_interface": {"lower TiN": {"N": {"atoms": 9, "mean_bader_charge_e": -1.72}}, "upper W": {"W": {"atoms": 9, "mean_bader_charge_e": 0.82}}}}, "the leads' deeper relaxed planes": {"lower TiN": {"Ti": {"atoms": 18, "mean_bader_charge_e": 1.81}, "N": {"atoms": 18, "mean_bader_charge_e": -1.84}}, "upper W": {"W": {"atoms": 20, "mean_bader_charge_e": 0.02}}}, "net_bader_charge_e_per_nm2": {"lower TiN": -10.8, "upper W": 10.8}}, "structure": {"about": "The relaxed slab. Its first 36 atoms and its next 20 are perfect crystal, which the lower and the upper lead continue.", "cell_A": [[5.2193, 0.0, 0.0], [-2.4902, 13.4897, 0.0], [0.0, 0.0, 34.0]], "atoms_A": [["Ti", 2.654, 4.489, 10.155], ["Ti", 2.68, 7.487, 10.155], ["Ti", 2.707, 10.484, 10.155], ["Ti", 0.004, -0.007, 10.155], ["Ti", 0.031, 2.99, 10.155], ["Ti", 0.057, 5.988, 10.155], ["Ti", 0.084, 8.986, 10.155], ["Ti", 0.11, 11.983, 10.155], ["Ti", 2.627, 1.491, 10.155], ["N", 3.538, 5.987, 8.937], ["N", -1.655, 8.984, 8.937], ["N", -1.629, 11.982, 8.937], ["N", 0.888, 1.49, 8.937], ["N", 0.915, 4.488, 8.937], ["N", 0.941, 7.486, 8.937], ["N", 0.968, 10.483, 8.937], ["N", 3.484, -0.009, 8.937], ["N", 3.511, 2.989, 8.937], ["Ti", 1.799, 5.985, 7.718], ["Ti", 1.825, 8.983, 7.718], ["Ti", 1.852, 11.981, 7.718], ["Ti", 4.368, 1.489, 7.718], ["Ti", -0.824, 4.487, 7.718], ["Ti", -0.798, 7.484, 7.718], ["Ti", -0.771, 10.482, 7.718], ["Ti", 1.745, -0.01, 7.718], ["Ti", 1.772, 2.988, 7.718], ["N", 2.682, 7.483, 6.5], ["N", 2.709, 10.481, 6.5], ["N", 0.006, -0.011, 6.5], ["N", 0.033, 2.986, 6.5], ["N", 0.06, 5.984, 6.5], ["N", 0.086, 8.982, 6.5], ["N", 0.113, 11.98, 6.5], ["N", 2.629, 1.488, 6.5], ["N", 2.656, 4.485, 6.5], ["W", -1.518, 9.504, 24.316], ["W", 0.842, 10.853, 24.316], ["W", -2.017, 12.202, 24.316], ["W", 2.834, 0.061, 24.316], ["W", -0.024, 1.41, 24.316], ["W", 2.336, 2.759, 24.316], ["W", -0.522, 4.108, 24.316], ["W", 1.838, 5.457, 24.316], ["W", -1.02, 6.806, 24.316], ["W", 1.34, 8.155, 24.316], ["W", 2.271, 10.178, 26.565], ["W", -0.587, 11.527, 26.565], ["W", 1.773, 12.876, 26.565], ["W", 1.405, 0.736, 26.565], ["W", 3.766, 2.085, 26.565], ["W", 0.907, 3.434, 26.565], ["W", 3.268, 4.783, 26.565], ["W", 0.409, 6.131, 26.565], ["W", 2.769, 7.48, 26.565], ["W", -0.089, 8.829, 26.565], ["N", 0.856, 1.439, 16.263], ["N", 1.033, 4.525, 16.311], ["N", 0.973, 7.546, 16.262], ["N", 0.883, 10.502, 16.24], ["N", 0.913, 13.443, 16.242], ["N", 3.546, 2.951, 16.301], ["N", 3.627, 6.052, 16.286], ["N", 3.528, 9.035, 16.249], ["N", -1.724, 11.963, 16.235], ["Ti", 4.371, 1.485, 15.001], ["Ti", -0.799, 4.492, 15.042], ["Ti", -0.783, 7.505, 14.995], ["Ti", -0.791, 10.495, 14.968], ["Ti", -0.762, 13.472, 14.985], ["Ti", 1.793, 2.988, 15.031], ["Ti", 1.821, 5.996, 15.014], ["Ti", 1.823, 9.007, 14.976], ["Ti", 1.822, 11.985, 14.978], ["N", 0.043, 2.996, 13.846], ["N", 0.075, 5.994, 13.844], ["N", 0.077, 8.99, 13.818], ["N", 0.089, 11.986, 13.808], ["N", 2.623, 1.495, 13.832], ["N", 2.674, 4.493, 13.85], ["N", 2.687, 7.492, 13.832], ["N", 2.689, 10.489, 13.808], ["N", 5.205, -0.004, 13.82], ["Ti", 3.515, 3.004, 12.594], ["Ti", 3.552, 5.995, 12.594], ["Ti", -1.661, 8.981, 12.583], ["Ti", -1.653, 11.988, 12.584], ["Ti", 0.881, 1.503, 12.588], ["Ti", 0.923, 4.499, 12.596], ["Ti", 0.948, 7.492, 12.587], ["Ti", 0.95, 10.482, 12.583], ["Ti", 3.467, -0.001, 12.584], ["N", -0.819, 4.492, 11.375], ["N", -0.794, 7.488, 11.366], ["N", -0.78, 10.488, 11.357], ["N", 1.735, -0.005, 11.362], ["N", 1.772, 2.994, 11.373], ["N", 1.807, 5.989, 11.373], ["N", 1.822, 8.989, 11.359], ["N", 1.839, 11.986, 11.358], ["N", 4.362, 1.495, 11.369], ["W", 1.33, 8.169, 19.791], ["W", -1.483, 9.516, 19.804], ["W", 0.91, 10.851, 19.83], ["W", -1.933, 12.192, 19.842], ["W", 2.909, 0.051, 19.837], ["W", -0.003, 1.41, 19.823], ["W", 2.288, 2.768, 19.861], ["W", -0.601, 4.112, 19.838], ["W", 1.757, 5.462, 19.814], ["W", -1.077, 6.814, 19.795], ["W", -0.091, 8.822, 22.063], ["W", 2.282, 10.167, 22.069], ["W", -0.57, 11.516, 22.072], ["W", 1.789, 12.871, 22.07], ["W", 1.415, 0.734, 22.075], ["W", 3.769, 2.09, 22.076], ["W", 0.893, 3.448, 22.074], ["W", 3.243, 4.799, 22.075], ["W", 0.385, 6.14, 22.066], ["W", 2.755, 7.481, 22.06], ["W", 0.026, 9.031, 17.537], ["W", -0.051, 11.992, 17.519], ["W", 2.552, 1.518, 17.497], ["W", 2.854, 4.579, 17.536], ["W", 2.728, 7.561, 17.544], ["W", 2.568, 10.512, 17.535], ["W", 5.089, -0.002, 17.494], ["W", 0.091, 3.086, 17.473], ["W", 0.212, 6.076, 17.558]]}, "run_times": ["r²SCAN relaxation of a bulk crystal, in our DFT code, 2 runs (1 to 2 atoms): 4 to 5 s each on 8 vCPUs (AMD EPYC).", "r²SCAN relaxation of the bulk crystals on their common plane lattice, in our DFT code (2 atoms): 90 s on 16 vCPUs (AMD EPYC 9755).", "search for the stack's forms with the learned potentials PET-MAD-XS and PET-MAD, 2 runs (130 atoms): 1,002 to 1,054 s each on 16 vCPUs (AMD EPYC).", "r²SCAN relaxation of the stack, in our DFT code, 3 runs (129 to 130 atoms): 842 to 2,349 s each on 16 vCPUs (Intel Xeon, Intel Xeon 6975P-C, Intel Xeon Platinum 8488C).", "r²SCAN single point of a strained bulk crystal, in our DFT code (1 atoms): 54 s on 16 vCPUs (Intel Xeon).", "r²SCAN single point, in our DFT code (130 atoms): 171 s on one H100.", "r²SCAN relaxation of one of the parted halves, in our DFT code, 2 runs (50 to 81 atoms): 192 to 350 s each on 16 vCPUs (Intel Xeon, Intel Xeon 6975P-C).", "r²SCAN single point, in our DFT code, 2 runs (50 to 81 atoms): 2,216 to 2,601 s each on 16 vCPUs (Intel Xeon).", "PBEsol relaxation of a bulk crystal, in our DFT code, 2 runs (1 to 2 atoms): 8 to 9 s each on 16 vCPUs (AMD EPYC).", "PBEsol single point, in our DFT code, 2 runs (50 to 81 atoms): 334 to 359 s each on 16 vCPUs (AMD EPYC, Intel Xeon 6975P-C).", "RPBE relaxation of a bulk crystal, in our DFT code, 2 runs (1 to 2 atoms): 7 to 11 s each on 16 vCPUs (AMD EPYC).", "RPBE single point, in our DFT code, 2 runs (50 to 81 atoms): 254 to 737 s each on 16 vCPUs (AMD EPYC 9R45, Intel Xeon Platinum 8488C).", "PBEsol single point, in our DFT code (130 atoms): 45 s on one H100.", "RPBE single point, in our DFT code (130 atoms): 44 s on one H100.", "PBEsol single point of a strained bulk crystal, in our DFT code (1 atoms): 23 s on 16 vCPUs (AMD EPYC).", "RPBE single point of a strained bulk crystal, in our DFT code (1 atoms): 39 s on 16 vCPUs (Intel Xeon 6975P-C).", "r²SCAN transmission in our DFT code (252 atoms): 127 s on one H100.", "PBEsol transmission in our DFT code (252 atoms): 107 s on one H100.", "LAK transmission in our DFT code (252 atoms): 145 s on one H100.", "PBEsol+SOC transmission in our DFT code (252 atoms): 639 s on one H100."]}